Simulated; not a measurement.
{"title": "Selective deposition: binding and first reactions of SiMe₃(NMe₂) [(dimethylamino)trimethylsilane] on Cu(100), with half a layer of Cl in fourfold hollows (c(2×2))", "notation": "A star marks what is bound to the surface. Me is methyl and NMe₂ is dimethylamido.", "series": [{"series": "Selective deposition: SiMe₃(NMe₂) [(dimethylamino)trimethylsilane] on each surface", "what_changes": "the surface"}, {"series": "Selective deposition: each inhibitor on Cu(100), with half a layer of Cl in fourfold hollows (c(2×2))", "what_changes": "the inhibitor"}], "method": {"slab": "The slab was cut from the bulk crystal, with 4 atomic layers. The lowest 2 are held at the bulk's places. For this record DFT relaxed all but the 32 held atoms of the slab's 72 (Cu₆₄Cl₈), in a periodic cell of 10.07 by 10.07 Å at 90° (1.01 nm²) that is 27.5 Å high.", "dft": "Plane-wave PAW DFT, with a cutoff of 510 eV (around which the plane waves fade out), a 4×4 mesh of k-points shifted from Γ by 0.5 and 0.5 of a step, Gaussian smearing of 0.2 eV and a dipole correction. Each gas is one molecule in a box, at the same cutoff. Structures were converged on r²SCAN+rVV10's own forces, to 0.03 eV/Å unless a doubt says otherwise, by our optimiser, in which a learned potential only chooses the next point. Each energy is then a single point with a search for lower electronic states, magnetic ones included. The values in optB88-vdW, rev-vdW-DF2 and RPBE are such single points on r²SCAN+rVV10's structures, and not those methods' own minima or saddles. RPBE has no dispersion term, so can put a state that dispersion binds, as it does a large adsorbed molecule, far too high.", "search_for_poses": "Poses of the whole molecule were proposed by the learned potential PET-MAD-S 1.6.0 and another learned potential, from 240 starts and by brief heating. DFT relaxed 6 of the lowest. The bound state is the lowest that stayed whole, of those and of the reactions' own starts, and a lower one may exist.", "search_for_reactions": "The sorts of reaction were chosen by rule, from the molecule's groups and the face's sites. Each was searched with the potential PET-MAD (PET-MAD-S 1.6, learned from r²SCAN without spin), with D3(BJ) added, from many docked starts at a few sites of each kind and from the lowest poses, by climbing from half-made bonds and by driving them. DFT followed the likeliest paths of the likeliest sorts, going by their tops and by how firmly their products are held. A product is its own path's, and a lower one may lie at another site. A saddle has a negative curvature in DFT, and was followed down on both sides. No barrier was searched for between the gas, the bound state and a path's own start. A lower path, or another reaction altogether, may exist.", "warnings": "The optimiser's points go through the program's interface for dynamics, which can warn of a trajectory's energy whenever the search jumps to an unrelated structure. A real change of electronic state at a given structure shows against its single point, and is then listed as a doubt.", "states": "All of these are r²SCAN+rVV10's, unless a key names another method. An atom's number is its place in the cell, and a bonded neighbour is any atom within about 1.3 times the sum of the covalent radii, which at a saddle can be a mere contact. Energies count from the surface before the step, with any arriving gas far away. An imaginary wavenumber is from DFT's curvature along a direction that the optimiser's model gave, so its size is a lower limit. Atoms' moments are Hirshfeld's. Where a molecule has no bound empty level, its LUMO is a state of its box. The dipole is the whole cell's, and is positive where its positive end is on top. Lists of vibrations hold the other atoms still, and so can give a smaller imaginary one. Positions are those of the molecule and the atoms that hold it, with the vacuum along +z."}, "known_errors": ["This method's transition states missed our check against measurements: r²SCAN+rVV10 put 18 of 19, mostly of small molecules on silicon and metals, lower against the gas than experiments do, and was off by 0.38 eV on average (76% of their mean size, or 3.7 decades in a rate at 250 °C), and rev-vdW-DF2 by 0.30 eV (59%). A second check judged r²SCAN+rVV10's mean errors by pass marks that we fixed beforehand. Its measurements are mostly of small molecules, and its desorptions mostly of weakly bound ones, near 200 K. The 55 free-energy barriers to desorption from metals were 22% off, mostly too high, which passes, but is no better than guessing one value for all (rev-vdW-DF2 was 30% off, mostly too low, and misses). Without Au and Ag r²SCAN+rVV10's error is 32%, which would miss. The 31 on bare oxides and graphite were 18% off, which passes (rev-vdW-DF2 was 29% off, and misses). The 20 prefactors of desorption were 1.5 decades off, mostly too high, which only just passes, but is no better than guessing one value for all. The 16 free-energy barriers to a first reaction on metals were 26% off, mostly too low, which misses (rev-vdW-DF2 was 26% off, mostly too low, and misses). The 14 free-energy barriers to a layer's decomposition on metals were 51% off, mostly too high, which misses, and is no better than guessing one value for all (rev-vdW-DF2 was 50% off, and misses). The worst was four times too high, in a perfect layer that left its fragments no free site, and 3 more layers gave no value. The 10 chances that a precursor reacts at a collision were 4.2 decades off, too high in 8, which misses, and is no better than guessing one value for all (rev-vdW-DF2 was 4.0 decades off, too high in 8, and misses). About half of those references are our estimates from the dose that saturates a face, whereas the calculation is for its best site. The 12 chances that H₂ or CH₄ reacts at a collision with a metal were 1.6 decades off, too high in 12, which passes (rev-vdW-DF2 was 1.0 decades off, too high in 10, and passes). The 43 full layers' densities were 27% off, which misses. On metals the outcome was right for 42 of 43 molecules that react on heating, and 18 of 27 that leave whole, which misses. Another 5 of its slowest cases hadn't ended. No rate was checked for a precursor of Mo, Ru or Hf, on a native oxide, or for any precursor on a layer.", "In r²SCAN+rVV10, 39 bound states moved by 0.02 eV on average (1% of the binding), and by 0.2 eV at most. The tops of 34 fastest reactions moved by 0.11 eV (11% of the barrier): four were lower by 0.1 to 0.5 eV, and three were higher, the worst by 0.8 and 1.2 eV. Once a slower reaction's top fell by 0.5 eV, which made it the fastest. Both searches share their potentials and their rules for sites, so they can miss the same path.", "Outside the rates, energies are electronic ones, extrapolated to no smearing, with no zero-point, thermal or entropy terms and no spin–orbit coupling. They hold for this slab and coverage, and the slab's size wasn't varied for this case.", "The face is one ideal slab, without steps, defects or impurities other than any that its description names, and it carries one such molecule in each cell.", "These are calculated steps on ideal slabs, and no forecast of whether or where a film grows, even where the methods agree. A rule that we built on such steps called 22 of 50 published cases of selective deposition rightly (44%), where always saying “no selectivity” gets 25."], "binding": {"value": {"quantity": "adsorption energy, which is negative where it binds. With its sign turned it's the barrier to desorption, if none lies in the way of adsorption", "eV": {"r²SCAN+rVV10": -0.58, "optB88-vdW": -0.76, "rev-vdW-DF2": -0.55, "RPBE": 0.35}, "agreement": "The slab's 3 methods with dispersion agree on the sign, and span 0.21 eV, or 36% of r²SCAN+rVV10's value. RPBE, without dispersion, has the opposite sign to r²SCAN+rVV10."}, "relaxed_poses_above_the_lowest_in_r²SCAN+rVV10_eV": "0.00, 0.00, 0.08, 0.08, 0.10, 0.11. These are the relaxations' own energies, before any search for a lower magnetic state.", "held_by": "no bond or hydrogen bond, going by distances", "shortest_distances_Å": {"its N to the face's Cl": 3.16}, "states": {"the surface alone": {"bonded_neighbours_Å": {"Cl67": "Cu58 2.42, Cu55 2.43, Cu59 2.43, Cu54 2.43"}, "bader_charges_e": {"Cl67": -0.54}, "work_function_eV": 5.36, "dipole_e_Å": -0.42}, "the free molecule": {"bonded_neighbours_Å": {"Si73": "N87 1.73, C74 1.87, C78 1.87, C82 1.88", "N87": "C86 1.45, C88 1.45, Si73 1.73"}, "bader_charges_e": {"Si73": 3.02, "N87": -1.51}, "homo_lumo_gap_eV": {"r²SCAN+rVV10": 4.76}}, "the bound molecule": {"bonded_neighbours_Å": {"Cl67": "Cu54 2.42, Cu55 2.42, Cu58 2.42, Cu59 2.43", "Si73": "N87 1.74, C74 1.87, C78 1.87, C82 1.88", "N87": "C88 1.44, C86 1.44, Si73 1.74"}, "bader_charges_e": {"Cl67": -0.53, "Si73": 3.01, "N87": -1.49, "sum over the atoms from the gas": 0.12}, "work_function_eV": 4.83, "dipole_e_Å": -0.12}}, "vibrations": {"method": "r²SCAN+rVV10, harmonic, with imaginary wavenumbers written as negative", "moving_atoms": "C5H15NSi", "zero_point_energy_less_the_reactants_eV": 0.01, "wavenumbers_per_cm": [3106, 3105, 3102, 3101, 3096, 3092, 3090, 3089, 3016, 3015, 3011, 2985, 2979, 2941, 2937, 1511, 1488, 1472, 1464, 1463, 1455, 1451, 1448, 1443, 1440, 1436, 1431, 1295, 1271, 1265, 1260, 1199, 1146, 1103, 1081, 1003, 853, 847, 838, 768, 742, 688, 675, 667, 666, 578, 369, 334, 301, 242, 229, 218, 202, 192, 191, 184, 182, 156, 100, 77, 69, 64, 50, 33, 28, 16]}, "positions_Å": "Cu54 7.55 7.55 11.35; Cu55 7.55 10.07 11.36; Cu58 10.07 7.55 11.36; Cu59 10.07 10.07 11.36; Cl67 8.81 8.81 13.00; Si73 9.63 9.63 16.58; C74 11.29 9.10 15.90; H75 11.70 8.24 16.43; H76 11.23 8.84 14.84; H77 12.01 9.91 16.00; C78 9.11 11.29 15.89; H79 9.93 12.00 15.99; H80 8.25 11.71 16.42; H81 8.85 11.23 14.83; C82 9.77 9.77 18.44; H83 8.81 10.06 18.89; H84 10.51 10.53 18.73; H85 10.07 8.83 18.89; C86 8.73 7.03 16.03; N87 8.44 8.45 16.11; C88 7.03 8.74 16.04; H89 9.81 6.85 16.04; H90 8.33 6.61 15.09; H91 8.28 6.47 16.86; H92 6.86 9.82 16.06; H93 6.47 8.28 16.87; H94 6.60 8.35 15.10"}, "reactions": [{"sort": "scission of one of its C–H bonds on the face's metal atoms", "equation": "SiMe₃(NMe₂) → C₅H₁₄NSi* + H*, by C–H scission, on the face's metal atoms", "reacting_bonds": {"where_the_path's_search_began": "at a C bonded to three H and one N, with the molecule's H brought to a Cu atom bonded to two Cl and eight Cu, and its C to a Cu atom bonded to two Cl and eight Cu", "bonds_to_break": ["C86–H89"], "pairs_that_the_search_drew_together": ["H89–Cu53", "C86–Cu52"]}, "outcome": "One saddle was found on the path.", "values": [{"quantity": "barrier, from the bound molecule to the highest saddle", "eV": {"r²SCAN+rVV10": 1.56, "optB88-vdW": 1.53, "rev-vdW-DF2": 1.51, "RPBE": 2.1}, "agreement": "The slab's 3 methods with dispersion span 0.05 eV, or 3% of r²SCAN+rVV10's value."}, {"quantity": "energy of the highest saddle, from the reactants apart", "eV": {"r²SCAN+rVV10": 0.98, "optB88-vdW": 0.77, "rev-vdW-DF2": 0.96, "RPBE": 2.44}, "agreement": "The slab's 3 methods with dispersion agree on the sign, and span 0.21 eV, or 21% of r²SCAN+rVV10's value. RPBE, without dispersion, has the same sign as r²SCAN+rVV10."}, {"quantity": "reaction energy with all the products on the surface, from the reactants apart", "eV": {"r²SCAN+rVV10": 0.21, "optB88-vdW": 0.05, "rev-vdW-DF2": 0.23, "RPBE": 1.32}, "agreement": "The slab's 3 methods with dispersion agree on the sign, and span 0.18 eV, or 86% of r²SCAN+rVV10's value. RPBE, without dispersion, has the same sign as r²SCAN+rVV10."}], "states": [{"state": "the path's start", "is": "a minimum", "energy_eV": -0.58, "lengths_Å": {"C86–H89": 1.1, "H89–Cu53": 3.96, "C86–Cu52": 5.3}, "bonded_neighbours_Å": {"Cu52": "Cl72 2.43, Cl66 2.44, 8 Cu at 2.52 to 2.53", "Cu53": "Cl68 2.42, Cl65 2.45, 8 Cu at 2.51 to 2.52", "C86": "H91 1.09, H89 1.10, H90 1.10, N87 1.44", "H89": "C86 1.10"}, "bader_charges_e": {"Cu52": 0.25, "Cu53": 0.25, "C86": 0.4, "H89": 0.0, "sum over the atoms from the gas": 0.13}, "work_function_eV": 4.8, "dipole_e_Å": -0.11}, {"state": "the saddle", "is": "a saddle", "energy_eV": 0.98, "lengths_Å": {"C86–H89": 1.81, "H89–Cu53": 1.76, "C86–Cu52": 4.08}, "imaginary_wavenumber_per_cm": 463, "bonded_neighbours_Å": {"Cu52": "Cl72 2.43, Cl66 2.51, 8 Cu at 2.51 to 2.53", "Cu53": "H89 1.76, 8 Cu at 2.40 to 2.62, Cl65 2.47", "C86": "H91 1.08, H90 1.08, N87 1.32", "H89": "Cu53 1.76, Cu56 1.76"}, "bader_charges_e": {"Cu52": 0.24, "Cu53": 0.23, "C86": 0.6, "H89": -0.24, "sum over the atoms from the gas": 0.34}, "work_function_eV": 3.83, "dipole_e_Å": 0.43, "other_bonds_since_the_reactants": "Cu56–H89 formed, and Cu53–Cl68 and Cu56–Cl68 parted"}, {"state": "the path's end", "is": "a minimum", "energy_eV": 0.21, "lengths_Å": {"C86–H89": 4.12, "H89–Cu53": 1.82, "C86–Cu52": 4.81}, "bonded_neighbours_Å": {"Cu52": "H89 1.81, Cl72 2.49, Cl66 2.51, 8 Cu at 2.49 to 2.57", "Cu53": "H89 1.82, 8 Cu at 2.49 to 2.58, Cl68 2.50, Cl65 2.54", "C86": "H91 1.08, H90 1.09, N87 1.29", "H89": "Cu37 1.80, Cu49 1.81, Cu52 1.81, Cu53 1.82, Cu56 1.82"}, "bader_charges_e": {"Cu52": 0.3, "Cu53": 0.28, "C86": 0.7, "H89": -0.31, "sum over the atoms from the gas": 0.45}, "work_function_eV": 2.85, "dipole_e_Å": 0.98, "other_bonds_since_the_reactants": "Cu37–H89, Cu49–H89, Cu52–H89 and Cu56–H89 formed"}], "vibrations_at_its_top": {"method": "r²SCAN+rVV10, harmonic, with imaginary wavenumbers written as negative", "moving_atoms": "C5H15NSi", "zero_point_energy_less_the_reactants_eV": -0.1, "wavenumbers_per_cm": [3258, 3132, 3127, 3119, 3115, 3106, 3101, 3097, 3096, 3092, 3022, 3021, 3017, 3013, 1552, 1487, 1479, 1455, 1453, 1447, 1442, 1440, 1437, 1434, 1412, 1287, 1285, 1277, 1271, 1166, 1134, 1107, 1049, 983, 865, 856, 852, 842, 775, 763, 721, 704, 699, 683, 656, 585, 425, 414, 355, 294, 259, 235, 225, 217, 195, 171, 164, 163, 136, 123, 93, 86, 60, 49, 33, -458]}, "positions_Å": {"the saddle": "Cu52 5.00 2.51 11.36; Cu53 7.53 4.98 11.47; Cu56 7.53 2.58 11.48; Si73 9.17 3.06 16.31; C74 10.96 3.57 16.32; H75 11.10 4.63 16.14; H76 11.40 3.33 17.29; H77 11.52 3.04 15.55; C78 8.46 3.24 18.04; H79 8.98 2.56 18.72; H80 7.40 2.99 18.06; H81 8.59 4.25 18.43; C82 8.88 1.35 15.65; H83 7.87 0.98 15.83; H84 9.58 0.66 16.12; H85 9.07 1.31 14.57; C86 7.19 3.80 14.55; N87 8.17 4.20 15.34; C88 8.42 5.64 15.48; H89 7.50 3.78 12.76; H90 6.40 4.49 14.30; H91 6.98 2.74 14.53; H92 8.93 5.83 16.42; H93 7.48 6.19 15.46; H94 9.05 5.99 14.66", "the path's end": "Cu37 6.29 3.78 9.57; Cu49 5.01 5.06 11.39; Cu52 5.01 2.49 11.39; Cu53 7.57 5.07 11.35; Cu56 7.57 2.48 11.35; Si73 9.71 3.12 16.66; C74 11.29 3.71 15.90; H75 11.58 4.70 16.25; H76 12.09 3.01 16.14; H77 11.21 3.74 14.81; C78 9.71 3.31 18.52; H79 10.48 2.67 18.95; H80 8.75 3.02 18.95; H81 9.92 4.33 18.83; C82 9.21 1.41 16.13; H83 8.28 1.08 16.59; H84 9.99 0.71 16.43; H85 9.12 1.33 15.05; C86 7.43 3.84 15.33; N87 8.41 4.26 16.07; C88 8.69 5.70 16.08; H89 6.29 3.78 11.37; H90 6.74 4.54 14.87; H91 7.25 2.77 15.23; H92 9.10 5.98 17.05; H93 7.78 6.26 15.87; H94 9.43 5.92 15.30"}}, {"sort": "scission of one of its C–H bonds at the face's Cl", "equation": "SiMe₃(NMe₂) → C₅H₁₄NSi* + H*, by C–H scission, with the H going to the face's Cl", "reacting_bonds": {"where_the_path's_search_began": "at a C bonded to three H and one N, with the molecule's H brought to a Cl atom bonded to four Cu, and its C to a Cu atom bonded to two Cl and eight Cu", "bonds_to_form": ["H89–Cl69"], "bonds_to_break": ["C86–H89"], "pairs_that_the_search_drew_together": ["C86–Cu62"]}, "outcome": "One saddle was found on the path. The product has a lower form, which a learned potential found and DFT relaxed, and the way to it wasn't calculated. The reaction energy is that form's.", "values": [{"quantity": "barrier, from the bound molecule to the highest saddle", "eV": {"r²SCAN+rVV10": 2.2, "optB88-vdW": 1.89, "rev-vdW-DF2": 1.94, "RPBE": 1.74}, "agreement": "The slab's 3 methods with dispersion span 0.31 eV, or 14% of r²SCAN+rVV10's value."}, {"quantity": "energy of the highest saddle, from the reactants apart", "eV": {"r²SCAN+rVV10": 1.62, "optB88-vdW": 1.13, "rev-vdW-DF2": 1.39, "RPBE": 2.08}, "agreement": "The slab's 3 methods with dispersion agree on the sign, and span 0.49 eV, or 30% of r²SCAN+rVV10's value. RPBE, without dispersion, has the same sign as r²SCAN+rVV10."}, {"quantity": "reaction energy with all the products on the surface, from the reactants apart", "eV": {"r²SCAN+rVV10": 0.99, "optB88-vdW": 0.36, "rev-vdW-DF2": 0.66, "RPBE": 1.32}, "agreement": "The slab's 3 methods with dispersion agree on the sign, and span 0.63 eV, or 64% of r²SCAN+rVV10's value. RPBE, without dispersion, has the same sign as r²SCAN+rVV10."}], "states": [{"state": "the saddle", "is": "a saddle", "energy_eV": 1.62, "lengths_Å": {"H89–Cl69": 1.35, "C86–H89": 1.88, "C86–Cu62": 4.95}, "angles_deg": {"C86–H89–Cl69": 159}, "imaginary_wavenumber_per_cm": 144, "bonded_neighbours_Å": {"Cu62": "Cl71 2.41, 8 Cu at 2.45 to 2.54", "Cl69": "H89 1.35", "C86": "H90 1.08, H91 1.09, N87 1.34", "H89": "Cl69 1.35"}, "bader_charges_e": {"Cu62": 0.16, "Cl69": -0.39, "C86": 0.44, "H89": 0.31, "sum over the atoms from the gas": 0.66}, "moments_muB": {"cell": -0.73, "Cu62": 0.0, "Cl69": -0.07, "C86": -0.32, "H89": -0.05}, "work_function_eV": 3.56, "dipole_e_Å": 0.58, "other_bonds_since_the_reactants": "Cu57–Cl69, Cu58–Cl69, Cu61–Cl69 and Cu62–Cl69 parted"}, {"state": "the settled product", "bonded_neighbours_Å": {"Cu62": "Cl71 2.37, 8 Cu at 2.45 to 2.55", "Cl69": "H89 1.31", "C86": "H90 1.08, H91 1.09, N87 1.29", "H89": "Cl69 1.31"}, "bader_charges_e": {"Cu62": 0.13, "Cl69": -0.39, "C86": 0.7, "H89": 0.35}, "work_function_eV": 3.32, "dipole_e_Å": 0.72}]}], "other_sorts_that_were_searched": [{"sort": "a swap of its NMe₂ for the face's Cl", "equation": "Cl* + SiMe₃(NMe₂) → NMe₂* + SiMe₃Cl", "outcome": "The potential ranked it behind those above, so DFT didn't follow it."}, {"sort": "scission of its Si–NMe₂ bond", "equation": "SiMe₃(NMe₂) → SiMe₃* + NMe₂*", "outcome": "The potential ranked it behind those above, so DFT didn't follow it."}], "rates": {"about": "Rates are by transition-state theory, from each named method's energies on r²SCAN+rVV10's structures, with a value for each temperature. The spread is the range of the methods' logarithms. rev-vdW-DF2 and optB88-vdW are close kin, so their agreement shows little. Gases are ideal, with their translation, rigid rotation, symmetry number and spin. Calculated vibrations are r²SCAN+rVV10's harmonic ones, of the whole molecule and of the surface's light atoms that it engages. A small imaginary one counts as real, and any under 50 cm⁻¹ is raised to that. Estimated vibrations come from a rule of ours, which turns a gas's rigid motions into soft vibrations and is fitted to calculated ones, so their prefactors are only typical ones. On 919 calculated states, most of them outside that fit, it misses the free energy's thermal part by 12% on average (about 13-fold in a rate at 280 °C), and by far more with bulky ligands, so it's shifted to match a like calculated state where there is one. Every site is taken to cover 0.2 nm², to match the calculated one, to ignore its neighbours and to trap each molecule that strikes it while it's empty. Desorption follows from that by detailed balance. “At once” marks a constant over kT/h, about 10¹³ s⁻¹, where this theory fails and no spread is given. A reaction's rate is how fast an unreacted site is converted for good, if that were its only reaction. A product can fall back until its by-product leaves, or until a further step uses it up, which is assumed to take a second. Only the time that a site spends unreacted is counted, so a rate can exceed that step's. An H atom that splits off an arriving molecule on a metal is assumed not to return. The rate includes the wait for a molecule, so it can't exceed the collisions, and methods that all reach that limit may still differ on the barrier. Tunnelling, other conformers and a weakly bound molecule's free gliding are left out, so the spread isn't the whole error. These are single steps on an ideal face, and not rates of growth.", "celsius": [150, 250, 350, 450], "gas_pressure_Pa": 10, "log10_collisions_with_a_site_per_second": [4.4, 4.3, 4.3, 4.3], "the_whole_molecule": {"vibrations": "calculated", "entropy_of_adsorption_J_per_mol_K_at_250_C_and_1_bar": -168, "desorption": {"log10_prefactor_per_second_at_250_C": 16.9, "arrhenius_activation_energy_eV_at_250_C": {"r²SCAN+rVV10": 0.48, "rev-vdW-DF2": 0.45, "optB88-vdW": 0.66}, "log10_rate_constant_per_second": {"r²SCAN+rVV10": [11.1, 12.3, 13.0, "at once"], "rev-vdW-DF2": [11.5, 12.6, "at once", "at once"], "optB88-vdW": [9.1, 10.6, 11.6, 12.3], "spread": [2.4, 2.0, null, null]}}, "log10_share_of_sites_taken_if_it_did_not_react": {"r²SCAN+rVV10": [-6.8, -7.9, -8.7, -9.2], "rev-vdW-DF2": [-7.1, -8.2, -9.0, -9.5], "optB88-vdW": [-4.7, -6.2, -7.3, -8.0], "spread": [2.4, 2.0, 1.7, 1.5]}}, "reactions": [{"equation": "SiMe₃(NMe₂) → C₅H₁₄NSi* + H*, by C–H scission, on the face's metal atoms", "note": "By r²SCAN+rVV10 at 150 °C its H could return within a second, so its rate holds only if that H is carried off.", "vibrations": "calculated", "over_its_transition_state_from_the_bound_molecule": {"log10_prefactor_per_second_at_250_C": 11.4, "arrhenius_activation_energy_eV_at_250_C": {"r²SCAN+rVV10": 1.46, "rev-vdW-DF2": 1.4, "optB88-vdW": 1.42}, "log10_rate_constant_per_second": {"r²SCAN+rVV10": [-6.0, -2.7, -0.4, 1.2], "rev-vdW-DF2": [-5.4, -2.2, 0.0, 1.6], "optB88-vdW": [-5.5, -2.3, -0.1, 1.5], "spread": [0.6, 0.5, 0.4, 0.4]}}, "log10_reverse_rate_constant_per_second": {"r²SCAN+rVV10": [3.2, 4.9, 6.1, 7.0], "rev-vdW-DF2": [3.7, 5.3, 6.4, 7.2], "optB88-vdW": [3.7, 5.4, 6.5, 7.3], "spread": [0.5, 0.5, 0.4, 0.3]}, "log10_chance_that_a_colliding_molecule_reacts_before_it_leaves": {"r²SCAN+rVV10": [-17.1, -14.9, -13.4, -12.3], "rev-vdW-DF2": [-16.9, -14.7, -13.2, -12.1], "optB88-vdW": [-14.6, -12.9, -11.7, -10.8], "spread": [2.5, 2.0, 1.7, 1.5]}, "log10_rate_per_site_per_second_if_it_were_the_only_reaction": {"r²SCAN+rVV10": [-12.7, -10.6, -9.1, -8.0], "rev-vdW-DF2": [-12.5, -10.4, -8.9, -7.9], "optB88-vdW": [-10.2, -8.5, -7.4, -6.5], "spread": [2.5, 2.1, 1.7, 1.5]}}, {"equation": "SiMe₃(NMe₂) → C₅H₁₄NSi* + H*, by C–H scission, with the H going to the face's Cl", "note": "By r²SCAN+rVV10 at 150 °C its product mostly falls back, so its rate rests on the assumed further step, and would be higher if that is quicker.", "vibrations": "calculated and estimated", "over_its_transition_state_from_the_bound_molecule": {"log10_prefactor_per_second_at_250_C": 11.4, "log10_rate_constant_per_second": {"r²SCAN+rVV10": [-13.6, -8.8, -5.6, -3.2], "rev-vdW-DF2": [-10.4, -6.3, -3.4, -1.4], "optB88-vdW": [-9.8, -5.8, -3.0, -1.0], "spread": [3.8, 3.0, 2.6, 2.2]}}, "log10_rate_per_site_per_second_if_it_were_the_only_reaction": {"rev-vdW-DF2": [-21.2, -19.8, -18.8, -18.1], "optB88-vdW": [-17.7, -17.0, -16.4, -16.0]}}]}, "run_times": ["placing of the adsorbate's starts, by geometry alone: 5 s on 4 vCPUs (AMD EPYC).", "relaxations with a learned potential, and not DFT, 2 runs (94 atoms): 2 to 55 s each on one shared H100.", "anneals by molecular dynamics, and relaxations with a learned potential, and not DFT, 3 runs (94 atoms): 53 to 66 s each on one shared H100.", "search for poses with the learned potential PET-MAD-S 1.6.0 and D3 (94 atoms): 1,193 s on 16 vCPUs (AMD EPYC).", "r²SCAN+rVV10 relaxation, with the learned potential PET-MAD choosing the steps, 4 runs (72 atoms): 106 to 443 s each on 16 vCPUs (AMD EPYC, Intel Xeon).", "r²SCAN+rVV10 single point, with a search for lower electronic states, 4 runs (72 atoms): 510 to 1,421 s each on 16 vCPUs (AMD EPYC, Intel Xeon).", "r²SCAN+rVV10 relaxation of a molecule in the DFT code, with the learned potential PET-MAD choosing the steps (22 atoms): 38 s on 8 vCPUs (AMD EPYC).", "r²SCAN+rVV10 single point of a molecule in the DFT code, with a search for lower electronic states (22 atoms): 36 s on 8 vCPUs (AMD EPYC).", "r²SCAN+rVV10 relaxation, with the learned potential PET-MAD choosing the steps, 8 runs (94 atoms): 120 to 887 s each on 32 vCPUs (AMD EPYC, Intel Xeon).", "r²SCAN+rVV10 single point, with a search for lower electronic states, 12 runs (94 atoms): 532 to 2,511 s each on 32 vCPUs (AMD EPYC, Intel Xeon).", "search for the step's paths with the learned potential PET-MAD and D3(BJ), 4 runs (94 atoms): 1,934 to 6,442 s each on 16 vCPUs (AMD EPYC, Intel Xeon).", "r²SCAN+rVV10 search for saddles and their ends in the DFT code, with the learned potential PET-MAD choosing the steps, 3 runs (94 atoms): 2,037 to 6,526 s each on 32 vCPUs (AMD EPYC).", "rev-vdW-DF2 single point of a molecule in the DFT code, with a search for lower electronic states (22 atoms): 27 s on 8 vCPUs (AMD EPYC).", "optB88-vdW single point of a molecule in the DFT code, with a search for lower electronic states (22 atoms): 24 s on 8 vCPUs (AMD EPYC).", "RPBE single point of a molecule in the DFT code, with a search for lower electronic states (22 atoms): 15 s on 8 vCPUs (AMD EPYC).", "rev-vdW-DF2 single point, with a search for lower electronic states (72 atoms): 397 s on 16 vCPUs (AMD EPYC).", "optB88-vdW single point, with a search for lower electronic states (72 atoms): 630 s on 16 vCPUs (Intel Xeon).", "RPBE single point, with a search for lower electronic states (72 atoms): 595 s on 16 vCPUs (Intel Xeon).", "rev-vdW-DF2 single points on 3 structures in the DFT code, with a search for lower electronic states, 2 runs (94 atoms): 2,129 to 2,349 s each on 32 vCPUs (Intel Xeon).", "optB88-vdW single points on 3 structures in the DFT code, with a search for lower electronic states, 2 runs (94 atoms): 747 to 1,323 s each on 32 vCPUs (AMD EPYC, Intel Xeon).", "RPBE single points on 3 structures in the DFT code, with a search for lower electronic states, 2 runs (94 atoms): 723 to 956 s each on 32 vCPUs (AMD EPYC).", "rev-vdW-DF2 single point, with a search for lower electronic states, 2 runs (94 atoms): 349 to 913 s each on 32 vCPUs (AMD EPYC, Intel Xeon).", "optB88-vdW single point, with a search for lower electronic states, 2 runs (94 atoms): 281 to 357 s each on 32 vCPUs (AMD EPYC).", "RPBE single point, with a search for lower electronic states, 2 runs (94 atoms): 219 to 306 s each on 32 vCPUs (AMD EPYC).", "r²SCAN+rVV10 force constants by finite differences in the DFT code, 6 runs (94 atoms): 1,990 to 8,054 s each on 32 vCPUs (AMD EPYC, Intel Xeon).", "r²SCAN+rVV10 force constants by finite differences in the DFT code (22 atoms): 1,002 s on 8 vCPUs (AMD EPYC)."]}